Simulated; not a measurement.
{"series": "H2O* + Br* → HBr* + OH* on Mo(321)", "what_changes": "the layer that covers the face", "about": "These values are gathered from the members' own records, and the series may have further members that aren't given here. A pair of members is compared in the methods that have both. The methods disagree on it if two put it in opposite orders, each by more than any stated margin, and it's otherwise too close to tell if one is within that margin. Signs are counted likewise. A percentage is null where the mean size is within the margin. Agreement between methods doesn't show that they're right.", "quantities": [{"quantity": "the top above the reactants, in eV", "methods_and_checks": ["Plane-wave PAW DFT. rev-vdW-DF2 made the structures and vibrations, from starts that learned potentials proposed, and r²SCAN+rVV10, optB88-vdW and RPBE are single points on those structures. optB88-vdW is close kin to rev-vdW-DF2, so their agreement shows little. RPBE has no dispersion, so it binds large fragments too weakly, to the slab and to each other. A star marks what is adsorbed. Energies are electronic, with no zero-point energy unless they say so. PET-MAD ran with D3 dispersion. A covered cell keeps its whole layer, and no barrier to getting through that is counted. Against 15 barriers of small molecules on Ru, Rh, Ir and NiAl, derived from measurements (three are those of functionals that match molecular beams, one of them RPBE), the mean absolute error was 0.41 eV (46% of the mean size) in rev-vdW-DF2, 0.50 (55%) in r²SCAN+rVV10, 0.35 (39%) in optB88-vdW and 0.16 (18%) in RPBE. On average rev-vdW-DF2 put the 7 from the gas 0.56 eV (77%) too low, the 5 splittings on the surface 0.29 eV (31%) too low and the 3 recombinations 0.28 eV (22%) too high. In rev-vdW-DF2, 29 differences between them of over 0.2 eV (0.87 on average) were 58% off, and 86% had the right sign. So rev-vdW-DF2 missed our pass mark (0.2 eV and 25%, with differences under 50% off and 85% right in sign). RPBE met it. Trends between faces are barely tested. No measured case had a halogen, a precursor or a large ligand, or was on Mo or a silicide. That check is of clean faces. Among spectators only two values were checked, water's binding among O on Ru and CO's barrier to burning among O on Rh (with 0.44 of a layer, against the measured 0.5), and the mean absolute error was 0.18 eV (20% of the mean size) in rev-vdW-DF2, 0.33 (37%) in r²SCAN+rVV10, 0.18 (21%) in optB88-vdW and 0.27 (30%) in RPBE. These are too few for a pass."], "members": [{"member": "none", "rev-vdW-DF2": 1.14, "r²SCAN+rVV10": 1.2, "optB88-vdW": 1.12, "RPBE": 1.2}, {"member": "Br*, 7 in the cell, or 6.3 a nm²", "note": "The saddle's mode hardly changes the reacting O–H or H–Br distance, so it's mainly another motion, such as a turn, a slide or an approach to the slab. Its own record lists doubts.", "rev-vdW-DF2": 0.87, "r²SCAN+rVV10": 0.94, "optB88-vdW": 0.81, "RPBE": 0.81}], "agreement": {"margin": 0.05, "all methods but RPBE": {"on_each_member's_sign": {"agree": 2, "disagree": 0}, "on_each_pair's_order": {"agree": 1, "disagree": 0}}, "all methods": {"on_each_member's_sign": {"agree": 2, "disagree": 0}, "on_each_pair's_order": {"agree": 1, "disagree": 0}}, "r²SCAN+rVV10 against rev-vdW-DF2": {"on_each_member's_sign": {"agree": 2, "disagree": 0}, "on_each_pair's_order": {"agree": 1, "disagree": 0}, "mean_difference": 0.065, "mean_absolute_difference_as_percent_of_the_mean_size": 6.5, "mean_absolute_difference_in_changes_between_members_as_percent_of_their_mean_size": 3.7}, "optB88-vdW against rev-vdW-DF2": {"on_each_member's_sign": {"agree": 2, "disagree": 0}, "on_each_pair's_order": {"agree": 1, "disagree": 0}, "mean_difference": -0.04, "mean_absolute_difference_as_percent_of_the_mean_size": 4.0, "mean_absolute_difference_in_changes_between_members_as_percent_of_their_mean_size": 14.8}, "RPBE against rev-vdW-DF2": {"on_each_member's_sign": {"agree": 2, "disagree": 0}, "on_each_pair's_order": {"agree": 1, "disagree": 0}, "mean_difference": 0.0, "mean_absolute_difference_as_percent_of_the_mean_size": 6.0, "mean_absolute_difference_in_changes_between_members_as_percent_of_their_mean_size": 44.4}}}]}